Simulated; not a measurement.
{"fragment": "HCHO", "formula": "CH2O", "face": "Ir(100)", "about": "Part of a network of reactions for the thermal atomic layer deposition of Ir on itself. The slab was cut from the crystal at rev-vdW-DF2's lattice (a = 3.859 Å), and is 7.7 Å thick, with its lowest 60% of atoms held. In rev-vdW-DF2 its surface energy is 22% above that of the lowest face that was tried, (111). In rev-vdW-DF2's tests of this slab with Cl, CO and an adatom, a finer k-mesh than the energies' moved an energy of adsorption by up to 0.009 eV (0.5%), a wider cell (where the site was the same) by 0.02 eV (0.9%), and more held layers by 0.06 eV (3.3%), where the percentages are of those energies' mean size. This face is as it was cut. A real clean Ir(100) takes on a denser, nearly hexagonal top layer, which many adsorbates undo, and which wasn't calculated.", "method": "Plane-wave PAW DFT. rev-vdW-DF2 made the structures and vibrations, from starts that learned potentials proposed, and r²SCAN+rVV10, optB88-vdW and RPBE are single points on those structures. optB88-vdW is close kin to rev-vdW-DF2, so their agreement shows little, and RPBE has no dispersion, so it binds large fragments too weakly. A star marks what is adsorbed. Each fragment is alone in its cell on a clean face, where a film that grows is crowded and rough. Energies are electronic, with no zero-point energy unless they say so. The slab is Ir80, with its lowest 48 atoms held, in a cell of 1.19 nm² by 22.5 Å, with a dipole correction. Its k-mesh is 2×2 shifted for structures and 3×3 shifted for energies, which are extrapolated from a Gaussian smearing of 0.2 eV. Each energy had a search for lower electronic states. rev-vdW-DF2's also tested for a magnet, and the other methods have spin only where it found one. Free molecules and solids were relaxed in rev-vdW-DF2 too, in cells and meshes of their own, and each method has one cutoff for them and the slab. Atoms count as bonded within 1.22 times the sum of their covalent radii plus 0.1 Å, and hollows of different stacking aren't told apart. Wavenumbers are with the slab held still, so by the reduced mass the stretch of a bond to one of its atoms is too low, by up to about half where that atom is much the lighter.", "search": "The learned potential PET-MAD relaxed 40 starts, which were made by docking it at random sites. It then tried 16 changes to the lowest. Another learned potential relaxed 96 more starts. DFT relaxed 2 of the proposed structures.", "known_errors": ["Against 9 binding energies of H, O and small molecules on Ru, Rh and Ir, derived from measurements, the mean absolute error was 0.33 eV (29% of the mean size) in rev-vdW-DF2, 0.49 (43%) in r²SCAN+rVV10, 0.33 (29%) in optB88-vdW and 0.29 (25%) in RPBE. In rev-vdW-DF2, all of them were too strong. RPBE's error is mostly that of NH₃ and two alkanes, which it binds too weakly or not at all. In rev-vdW-DF2, 7 differences between them of over 0.2 eV (0.61 on average) were 25% off, and 100% had the right sign. So rev-vdW-DF2 missed our pass mark (0.2 eV and 25%, with differences under 50% off and 85% right in sign). Trends between faces are barely tested. No measured case had a halogen, a precursor or a large ligand, or was on Mo or a compound.", "A random 75 early fragments were searched again, about three times as hard and from another seed. In rev-vdW-DF2 that found a state over 0.1 eV lower (3% of a mean formation energy) in 6 of them, by at most 0.8 eV. The larger ones among them had had about 50 to 65 starts on PET-MAD, where later ones have 112."], "first_starts_that_became_something_else_on_PET-MAD": {"HCO* + H*": 4, "CO* + 2 H*": 1}, "adsorption_energy_eV": {"reaction": "HCHO(g) → HCHO*", "rev-vdW-DF2": -1.48, "r²SCAN+rVV10": -1.83, "optB88-vdW": -1.37, "RPBE": -0.61, "range": "1.22 eV, 92% of their mean size (0.46 eV without RPBE)", "signs": "agree"}, "formation_energy_eV": {"reaction": "CH4(g) + H2O(g) → HCHO* + 2 H2(g)", "rev-vdW-DF2": 0.85, "r²SCAN+rVV10": 0.78, "optB88-vdW": 0.9, "RPBE": 1.76, "range": "0.98 eV, 91% of their mean size (0.12 eV without RPBE)", "signs": "agree"}, "desorption": {"about": "Whole, by detailed balance with an ideal gas, assuming that every collision sticks with no barrier, on 15 sites a nm². It may react sooner. The adsorbate's atoms vibrate harmonically on a rigid slab, with imaginary modes and those under 50 cm⁻¹ raised to that, which understates the entropy of what is loosely bound.", "°C": [200, 300, 400], "rev-vdW-DF2_zero_point_change_on_adsorbing_eV": 0.01, "free_energy_of_adsorption_at_10_Pa_eV": {"rev-vdW-DF2": [-0.22, 0.04, 0.31], "r²SCAN+rVV10": [-0.57, -0.3, -0.04], "optB88-vdW": [-0.11, 0.16, 0.43], "RPBE": [0.65, 0.92, 1.18]}, "log10_rate_constant_per_s": {"rev-vdW-DF2": [1.8, 4.5, 6.4], "r²SCAN+rVV10": [-1.9, 1.5, 3.8], "optB88-vdW": [3.0, 5.6, 7.3], "RPBE": [11.1, 12.2, 12.9], "range": [13.0, 10.7, 9.1], "range_without_RPBE": [4.9, 4.1, 3.5]}}, "in_rev-vdW-DF2": {"bonded": "C to 2 Ir; H to 1 Ir; O to 2 Ir", "bonds_to_the_slab_Å": {"C1–Ir(s)": [2.09, 2.29], "H2–Ir(s)": [1.77], "O4–Ir(s)": [2.14, 2.15]}, "own_bonds_Å": {"C1–H2": 1.27, "C1–H3": 1.11, "C1–O4": 1.41}, "bader_charge_e": -0.54, "bader_charges_e": {"C1": 0.26, "H2": 0.01, "H3": 0.1, "O4": -0.91}, "work_function_eV": {"clean": 5.81, "with_it": 5.49}, "d_band_centre_of_the_bonded_atoms_when_clean_eV": -2.02, "largest_move_of_a_slab_atom_Å": 0.11, "wavenumbers_cm-1": "224 285 365 398 491 609 874 883 1159 1407 1695 2919", "poses_and_their_eV_above_it_on_the_structures_mesh": [["C to 2 Ir; H to 1 Ir; O to 2 Ir", 0.0], ["C to 1 Ir; O to 1 Ir", 0.13]], "structure_Å": "C1 0.00 0.00 1.57; H2 -1.16 -0.47 1.78; H3 0.41 -0.33 2.54; O4 -0.11 1.41 1.55; Ir(s) 1.24 -0.76 0.06; Ir(s) -1.53 -0.81 0.08; Ir(s) 1.32 1.98 0.05; Ir(s) -1.53 1.99 0.05"}, "run_times": ["a search for a fragment's poses with the learned potential PET-MAD (84 atoms): 285 s on 16 vCPUs (Intel Xeon).", "relaxations with a learned potential, and not DFT (84 atoms): 17 s on one shared H100.", "rev-vdW-DF2 relaxation of a slab, 3 runs (80 to 84 atoms): 58 to 269 s each on 16 vCPUs (AMD EPYC, Intel Xeon).", "rev-vdW-DF2 single point on a slab, with a search for lower electronic states, 3 runs (80 to 84 atoms): 42 to 414 s each on 16 vCPUs (AMD EPYC).", "r²SCAN+rVV10 single point on a slab, with a search for lower electronic states, 2 runs (80 to 84 atoms): 184 to 438 s each on 16 vCPUs (AMD EPYC).", "optB88-vdW single point on a slab, with a search for lower electronic states, 2 runs (80 to 84 atoms): 85 to 99 s each on 16 vCPUs (AMD EPYC, Intel Xeon).", "RPBE single point on a slab, with a search for lower electronic states, 2 runs (80 to 84 atoms): 84 to 106 s each on 16 vCPUs (Intel Xeon).", "rev-vdW-DF2 force constants of an adsorbate by finite differences in the DFT code (84 atoms): 562 s on 16 vCPUs (AMD EPYC)."]}